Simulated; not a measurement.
{"formula": "HfCoIrZn", "space_group": "F-43m", "property": "Bader charges", "method": {"name": "r²SCAN, with Bader's analysis of the density", "program": "our DFT code", "known_error": "In our tests on over 100 crystals, our DFT code's and VASP's mean charges of an element differed by 0.01 e in the median, and by about 0.3 e at most, in perchlorates, where our DFT code's match a calculation with all the electrons."}, "notes": ["A Bader charge is not an oxidation state: in a salt it's usually smaller, and in an alloy it also counts how the atoms share the space.", "Our own script averages the atoms' charges, and gives any maximum of the density on a bond between two like atoms of a non-metal or metalloid to those atoms.", "Electrons between the atoms, as in an electride, count as an atom's unless the density has a maximum there.", "The values leave out spin–orbit coupling.", "The remaining notes are on the crystal's structure and ground state.", "r²SCAN puts the magnetic metals Cr, Fe and Co too low in energy beside many of their compounds, so one that has been made can seem unstable, most of all where that element is among its competing phases.", "r²SCAN can give a metal moments that are too large, or that the real one lacks, and can choose the wrong order."], "caution": "The crystal's structure or ground state is in some doubt; see the notes after the results.", "structure": {"cell": {"a": 6.171}, "sites": [["Hf", "4a", 0, 0, 0], ["Co", "4c", 0.25, 0.25, 0.25], ["Ir", "4d", 0.75, 0.75, 0.75], ["Zn", "4b", 0.5, 0.5, 0.5]], "relaxed_in": "r²SCAN", "starting_structure": "a calculated one from the Open Quantum Materials Database"}, "values": {"mean_charges_e": {"Hf": 1.68, "Co": -0.29, "Ir": -1.66, "Zn": 0.27}, "mean_basin_volumes_Å3": {"Hf": 12.1, "Co": 13.4, "Ir": 21.6, "Zn": 11.7}}, "ground_state": {"method": "r²SCAN", "program": "our DFT code", "energy_above_hull_meV_per_atom": 85, "magnetic_order": "antiferromagnetic"}, "notes_on_the_results": {"notes": ["The remaining notes are on the crystal's structure and ground state.", "In its magnetic order, a distortion strains the crystal by up to 1.0%, which is averaged out in the structure that is given."]}, "run_times": {"this_property": ["Our DFT code, r²SCAN single point with Bader charges (16 atoms, 1,024 k-points, spin-polarised): 5.0 min on 16 vCPUs (Intel Xeon)."]}}